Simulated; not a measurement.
{"formula": "CsCuPaTe3", "space_group": "Cmcm", "property": "orbital make-up of the electronic states", "method": {"name": "r²SCAN+rVV10, with Löwdin's projections of the states", "program": "our DFT code", "known_error": "In our tests on 61 crystals, our DFT code and VASP agreed within 0.05 eV on a centre and 1 point on a share nine times in ten, but another choice of orbitals often changes a share by 10 to 60% of itself, and typically moves a centre by 0.1 eV, or by 0.3 for an early metal's d and 0.7 for a metal's p."}, "notes": ["Our DFT code projects the states on free atoms' orbitals, made orthogonal by Löwdin's method, and our own script averages over energy, so counts and shares are approximate.", "A shell's centre is the mean energy of the middle 80% of its filled states, over all its element's atoms, and its marks are the means around their 10% and 90% points. Its count includes its share of the bonds, so a formally empty shell has one too.", "Energies are from the valence-band top, and states are counted down to −12 eV, or −17 for Cs 5p, Pa 6d, Te 5s and Te 5p. A shell may have gaps between its marks, so its centre is a mean and needn't be a level. Weight in a distant band can pull a mark far out, and the centre too.", "In reality the 5f states of Pa are much changed by spin–orbit coupling and by correlation, which are left out, so their figures are only a rough guide.", "The shares of the highest filled and the lowest empty state are means over any states that are degenerate with them. Those within 0.3 eV can differ, since a flatter band nearby can outweigh that state.", "The rest of the states lies in shells that aren't named, such as most elements' outer s, or in no orbital, as between the atoms. Most metals' empty p shells aren't projected on, so their neighbours' counts and shares take in part of that weight.", "The empty d shell of Cs isn't projected on, so the other atoms' shares take in part of that weight.", "The d shell of Pa is wide enough to take in part of the neighbours' states, so its weight in the filled states can be too high.", "These states are calculated without spin–orbit coupling, which would split Cs 5p and Te 5p.", "The remaining notes are on the crystal's structure and ground state.", "Few compounds of Pa have been made, so a missing competing phase is likelier than usual.", "A partly filled 5f shell has several states in r²SCAN, and a calculation can end in one that is up to 0.1 eV per atom above the lowest, with another gap and another ranking of the magnetic orders.", "With moments on an open 5f shell, the gap in r²SCAN+rVV10 was typically one to two thirds of HSE06's in our tests, both without spin–orbit coupling, which may narrow them.", "With spin–orbit coupling a gap in r²SCAN+rVV10 is usually too narrow, so it needn't be nearer the real one than the gap without.", "r²SCAN+rVV10 can choose the wrong magnetic order, or give one to a crystal that really has none."], "caution": "The crystal's structure or ground state is in some doubt; see the notes after the results.", "structure": {"cell": {"a": 4.392, "b": 16.687, "c": 11.513}, "sites": [["Cs", "4c", 0, 0.2577, 0.25], ["Cu", "4c", 0, 0.5333, 0.25], ["Pa", "4a", 0, 0, 0], ["Te", "4c", 0, 0.9412, 0.25], ["Te", "8f", 0, 0.377, 0.5623]], "relaxed_in": "r²SCAN+rVV10", "starting_structure": "a calculated one from the Open Quantum Materials Database"}, "values": {"filled_shells": {"Cs 5p": {"electrons_per_atom": 6.0, "centre_eV": -9.24, "lower_mark_eV": -9.5, "upper_mark_eV": -9.1}, "Cu 3d": {"electrons_per_atom": 9.8, "centre_eV": -2.55, "lower_mark_eV": -3.5, "upper_mark_eV": -1.4}, "Pa 6d": {"electrons_per_atom": 2.6, "centre_eV": null, "lower_mark_eV": null, "upper_mark_eV": -1.7}, "Pa 5f": {"electrons_per_atom": 1.9, "centre_eV": -0.73, "lower_mark_eV": -2.8, "upper_mark_eV": 0.0}, "Te 5s": {"electrons_per_atom": 1.7, "centre_eV": -11.24, "lower_mark_eV": -11.8, "upper_mark_eV": -9.2}, "Te 5p": {"electrons_per_atom": 4.6, "centre_eV": -2.76, "lower_mark_eV": -4.3, "upper_mark_eV": -1.3}}, "shares_within_0.3_eV_of_the_valence_band_top_percent": {"Pa 5f": 97, "Te 5p": 1, "Cu 3d": 1}, "shares_within_0.3_eV_of_the_conduction_band_bottom_percent": {"Pa 5f": 76, "Pa 6d": 12, "Te 5p": 6, "Cu 3d": 1, "Te 5s": 1, "the rest": 5}, "shares_of_the_highest_filled_state_percent": {"Pa 5f": 97, "Te 5p": 2, "Cu 3d": 1}, "shares_of_the_lowest_empty_state_percent": {"Pa 5f": 73, "Pa 6d": 17, "Te 5p": 4, "Cu 3d": 1, "Te 5s": 1, "the rest": 4}}, "ground_state": {"method": "r²SCAN+rVV10", "program": "our DFT code", "energy_above_hull_meV_per_atom": 0, "magnetic_order": "antiferromagnetic"}, "notes_on_the_results": {"notes": ["Part of Pa 6d lies far down, among the s bands, which pull its lower mark down to −11.1 eV, and can pull its centre too, which comes out at −3.94 eV, so neither is given as a value.", "The highest energy at which Cs 5p holds most of the states is −9.04 eV, and the next band begins 3.70 eV above that.", "The remaining notes are on the crystal's structure and ground state.", "The ground state's moments on protactinium are the spins alone, without the orbital moments that spin–orbit coupling brings. The real moments on protactinium, and their order, may be quite different, or they may vanish.", "The ground state's band edges weren't searched for again with spin–orbit coupling, so its gap with that may be too wide."]}, "run_times": {"this_property": ["Our DFT code, r²SCAN+rVV10 single point with density of states (24 atoms, 48 k-points, 245-point k-mesh for the density of states, spin-polarised): 10 min on 16 vCPUs (AMD EPYC)."]}}